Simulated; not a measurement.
{"formula": "HfFeSi", "space_group": "P-62m", "property": "plasma frequency and Fermi velocity", "method": {"name": "r²SCAN", "program": "The DFT code and BoltzTraP2 26.3.1", "known_error": "In our tests on 28 metals, its plasma frequencies missed the measured ones by 13% in the median and were mostly too high, most of all in the magnets Fe and FeSn, at 1.7 and 2.6 times the measured."}, "notes": ["BoltzTraP2 interpolated the bands from 364 irreducible k-points. The sums over the Fermi surface are at 300 K, without spin–orbit coupling, averaged over magnetic domains. The plasma frequency is Drude's, unscreened. All electrons are taken to have one mean free path λ, which isn't calculated. Correlations that make electrons heavier are left out.", "These are the figures of the magnetic order that is given, and can change much with that order.", "The remaining notes are on the crystal's structure and ground state.", "r²SCAN puts the magnetic metals Cr, Fe and Co too low in energy beside many of their compounds, so one that has been made can seem unstable, most of all where that element is among its competing phases.", "r²SCAN can give a metal moments that are too large, or that the real one lacks, and can choose the wrong order."], "caution": "The crystal's structure or ground state is in some doubt; see the notes after the results.", "structure": {"cell": {"a": 6.575, "c": 3.556}, "sites": [["Hf", "3f", 0.41, 0, 0], ["Fe", "3g", 0.7528, 0, 0.5], ["Si", "1a", 0, 0, 0], ["Si", "2d", "1/3", "2/3", 0.5]], "relaxed_in": "r²SCAN", "starting_structure": "a calculated one from the Alexandria database"}, "values": {"plasma_frequency_eV": 1.99, "rms_fermi_velocity_1e5_m_per_s": 2.51, "resistivity_times_mean_free_path_1e-16_ohm_m2": 34.1, "lowest_plasma_frequency_eV": 1.37, "highest_plasma_frequency_eV": 2.84, "resistivity_times_mean_free_path_along_best_axis_1e-16_ohm_m2": 17.7, "resistivity_times_mean_free_path_along_worst_axis_1e-16_ohm_m2": 63.9}, "ground_state": {"method": "r²SCAN", "program": "dft", "energy_above_hull_meV_per_atom": 16, "magnetic_order": "antiferromagnetic"}, "notes_on_the_results": {"notes": ["The plasma frequency is 1.37 eV in the ab plane and 2.84 along c, with a root mean square of 1.99. On their own k-mesh, these sums have 0.35 states per eV and atom at the Fermi level.", "The resistivity times λ is 63.9 × 10⁻¹⁶ Ω m² in the ab plane and 17.7 along c, with a harmonic mean of 34.1.", "The remaining notes are on the crystal's structure and ground state.", "The crystal lies 16 meV per atom above another structure of this formula, one from our own calculations in space group Pnma.", "In its magnetic order, a distortion shifts atoms by up to 0.01 Å, which is averaged out in the structure that is given."]}, "run_times": {"this_property": ["r²SCAN single point with band energies, 5 runs (18 atoms, 448 k-points, spin-polarised): from 54 s (bands at 60 k-points) to 3.1 min (bands at 320 k-points) on 16 vCPUs (AMD EPYC), summing to 10 min.", "BoltzTraP2, band interpolation and Boltzmann transport, 3 runs (18 atoms): from 3 s (18 bands, 60 irreducible k-points) to 4 s (20 bands, 364 irreducible k-points) on 4 vCPUs (AMD EPYC), summing to 10 s.", "Together these used 2.8 vCPU-hours."]}}